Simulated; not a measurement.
{"formula": "Cs2BeSnTe4", "space_group": "Fddd", "property": "orbital make-up of the electronic states", "method": {"name": "r²SCAN+rVV10, with Löwdin's projections of the states", "program": "our DFT code", "known_error": "In our tests on 61 crystals, our DFT code and VASP agreed within 0.05 eV on a centre and 1 point on a share nine times in ten, but another choice of orbitals often changes a share by 10 to 60% of itself, and typically moves a centre by 0.1 eV, or by 0.3 for an early metal's d and 0.7 for a metal's p."}, "notes": ["Our DFT code projects the states on free atoms' orbitals, made orthogonal by Löwdin's method, and our own script averages over energy, so counts and shares are approximate.", "A shell's centre is the mean energy of the middle 80% of its filled states, over all its element's atoms, and its marks are the means around their 10% and 90% points. Its count includes its share of the bonds, so a formally empty shell has one too.", "Energies are from the valence-band top, and states are counted down to −17 eV. A shell may have gaps between its marks, so its centre is a mean and needn't be a level. Weight in a distant band can pull a mark far out, and the centre too.", "The shares of the highest filled and the lowest empty state are means over any states that are degenerate with them. Those within 0.3 eV can differ, since a flatter band nearby can outweigh that state.", "The rest of the states lies in shells that aren't named, such as most elements' outer s, or in no orbital, as between the atoms. Most metals' empty p shells aren't projected on, so their neighbours' counts and shares take in part of that weight.", "The empty d shell of Cs isn't projected on, so the other atoms' shares take in part of that weight.", "These states are calculated without spin–orbit coupling, which would split Cs 5p, Sn 5p and Te 5p.", "The remaining notes are on the crystal's structure and ground state.", "The gap in r²SCAN+rVV10 is typically 20 to 30% too narrow, by our tests.", "With spin–orbit coupling a gap in r²SCAN+rVV10 is usually too narrow, so it needn't be nearer the real one than the gap without."], "structure": {"origin_choice": 2, "cell": {"a": 6.671, "b": 14.556, "c": 26.598}, "sites": [["Cs", "16g", 0.125, 0.125, 0.3084], ["Be", "8a", 0.125, 0.125, 0.125], ["Sn", "8b", 0.125, 0.125, 0.625], ["Te", "32h", 0.0997, 0.2802, 0.4305]], "relaxed_in": "r²SCAN+rVV10", "starting_structure": "a calculated one from the Alexandria database"}, "values": {"filled_shells": {"Cs 5p": {"electrons_per_atom": 6.0, "centre_eV": -8.52, "lower_mark_eV": -8.6, "upper_mark_eV": -8.4}, "Sn 5s": {"electrons_per_atom": 1.3, "centre_eV": -7.72, "lower_mark_eV": -11.6, "upper_mark_eV": -6.1}, "Sn 5p": {"electrons_per_atom": 2.3, "centre_eV": null, "lower_mark_eV": null, "upper_mark_eV": -2.0}, "Te 5s": {"electrons_per_atom": 1.7, "centre_eV": -10.18, "lower_mark_eV": -11.4, "upper_mark_eV": -6.1}, "Te 5p": {"electrons_per_atom": 4.6, "centre_eV": -1.54, "lower_mark_eV": -3.9, "upper_mark_eV": -0.3}}, "shares_within_0.3_eV_of_the_valence_band_top_percent": {"Te 5p": 95, "the rest": 4}, "shares_within_0.3_eV_of_the_conduction_band_bottom_percent": {"Te 5p": 52, "Sn 5s": 30, "Te 5s": 1, "the rest": 16}, "shares_of_the_highest_filled_state_percent": {"Te 5p": 98, "the rest": 2}, "shares_of_the_lowest_empty_state_percent": {"Te 5p": 46, "Sn 5s": 29, "Te 5s": 1, "the rest": 24}}, "ground_state": {"method": "r²SCAN+rVV10", "program": "our DFT code", "energy_above_hull_meV_per_atom": 43, "magnetic_order": "none"}, "notes_on_the_results": {"notes": ["Part of Sn 5p lies far down, among the s bands, which pull its lower mark down to −10.4 eV, and can pull its centre too, which comes out at −4.22 eV, so neither is given as a value.", "The highest energy at which Cs 5p holds most of the states is −8.35 eV, and the next band begins 1.80 eV above that."]}, "run_times": {"this_property": ["Our DFT code, r²SCAN+rVV10 single point with density of states (16 atoms, 5×5×5 k-mesh, 10×10×10 k-mesh for the density of states): 2.5 min on 16 vCPUs (Intel Xeon)."]}}